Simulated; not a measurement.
{"formula": "KTi2SbO6", "space_group": "C2/c", "property": "electric field gradients and quadrupole couplings", "method": {"name": "r²SCAN", "program": "dft", "known_error": "In our tests on 74 crystals, 83 quadrupole couplings of various elements lay typically 10% from the measured ones, and within 25% four times in five, though small ones can be far off."}, "notes": ["The gradients are for atoms at rest. Vzz is the tensor's principal value of largest size. A coupling is the size of eQVzz/h, for the isotope's tabulated quadrupole moment Q (Stone, IAEA, INDC(NDS)-0833, 2021). A site's number counts its element's sites in the structure's order.", "Spin–orbit coupling is left out, which can move the gradients at and beside Sb. In our tests it moved some heavy elements' by next to nothing, and Bi's in Bi₂Se₃ by over half.", "The remaining notes are on the crystal's structure and ground state.", "In a wide-gap oxide of Ti, V, Nb, Ta, Mo or W, the gap in r²SCAN is typically 0 to 15% below the measured edge of absorption, by our tests."], "values": {"sites": {"K": {"Vzz_1e21_V_per_m2": 1.43, "asymmetry": 0.12, "isotope": "39K", "quadrupole_coupling_size_MHz": 2.09, "highest_NQR_line_MHz": 1.05}, "Ti": {"Vzz_1e21_V_per_m2": -3.84, "asymmetry": 0.57, "isotope": "49Ti", "quadrupole_coupling_size_MHz": 23.0, "highest_NQR_line_MHz": 4.75}, "Sb": {"Vzz_1e21_V_per_m2": -34.0, "asymmetry": 0.11, "Vzz_axis": "along b", "isotope": "121Sb", "quadrupole_coupling_size_MHz": 447, "highest_NQR_line_MHz": 134}, "O1": {"Vzz_1e21_V_per_m2": 7.11, "asymmetry": 0.21, "isotope": "17O", "quadrupole_coupling_size_MHz": 4.4, "highest_NQR_line_MHz": 1.31}, "O2": {"Vzz_1e21_V_per_m2": 3.91, "asymmetry": 0.2, "isotope": "17O", "quadrupole_coupling_size_MHz": 2.42, "highest_NQR_line_MHz": 0.721}, "O3": {"Vzz_1e21_V_per_m2": 1.76, "asymmetry": 0.3, "isotope": "17O", "quadrupole_coupling_size_MHz": 1.09, "highest_NQR_line_MHz": 0.322}}}, "structure": {"cell": {"a": 11.335, "b": 9.952, "c": 6.132, "beta": 108.01}, "sites": [["K", "4e", 0, 0.094, 0.25], ["Ti", "8f", 0.2339, 0.4025, 0.2332], ["Sb", "4e", 0, 0.696, 0.25], ["O", "8f", 0.1073, 0.1645, 0.681], ["O", "8f", 0.119, 0.2834, 0.1045], ["O", "8f", 0.2225, 0.4737, 0.5072]], "relaxed_in": "r²SCAN", "starting_structure": "a calculated one from the Alexandria database"}, "ground_state": {"method": "r²SCAN", "program": "dft", "energy_above_hull_meV_per_atom": 76, "magnetic_order": "none"}, "notes_on_the_results": {"notes": ["By Löwdin's projections, Sb's p orbital along the axis of Vzz holds 0.83 electrons, and the two across it 0.51 each on average. These counts move charge from anions to cations, so they compare only between sites with like neighbours, and to about 0.03 electron. In our tests such counts followed large changes of a gradient, but not always those of about 10%."]}, "run_times": {"this_property": ["r²SCAN single point with electric field gradients (20 atoms, 120 k-points): 6 s on 16 vCPUs (AMD EPYC).", "r²SCAN single point (20 atoms, 120 k-points): 8 s on 16 vCPUs (AMD EPYC).", "Together these used 3.7 vCPU-minutes."]}}